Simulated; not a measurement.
{"formula": "SnSiF6", "space_group": "Fm-3m", "property": "infrared spectrum", "method": {"name": "r²SCAN, from the harmonic vibrations at Γ and the Born charges", "program": "dft", "known_error": "In our tests of r²SCAN on 200 measured infrared and Raman lines of 41 crystals, half of the frequencies were within 1.6% and nine in ten within 7%, soft ones worst, but no intensity was compared with a measurement."}, "notes": ["By symmetry, the optical modes are A1g + Eg + T2g, seen in Raman spectra alone; 3T1u, seen in infrared spectra alone; and T1g + T2u, seen in neither.", "Only a few kinds of bond are examined in naming a mode's motion, so it may also stretch others.", "The lines are at their harmonic, transverse frequencies, and a negative one is imaginary. Stability away from Γ wasn't calculated. Intensities are areas, averaged over directions and for a mole of the formula as it's written. A relative one has the largest as 100, and is null where symmetry forbids the line. Only the main shares of the kinetic energy are given.", "The values leave out spin–orbit coupling.", "The remaining notes are on the crystal's structure and ground state.", "The gap of a halide in r²SCAN is typically 25 to 35% too narrow, by our tests."], "caution": "Some of these results are doubtful; see the notes after them.", "values": {"infrared_active_lines": 3, "strongest_line_cm-1": null, "as_calculated_for_the_unstable_structure": {"strongest_line_cm-1": 656, "its_intensity_km_per_mol": 3508, "total_intensity_km_per_mol": 4250, "highest_polar_longitudinal_frequency_cm-1": 803, "lines": [{"frequency_cm-1": -48, "symmetry": "T1g", "relative_intensity": null, "raman_active": false, "kinetic_energy": "F 100%", "motion": "turns SiF₆ groups"}, {"frequency_cm-1": 101, "symmetry": "T1u", "relative_intensity": 21, "raman_active": false, "kinetic_energy": "Sn 53%, F 44%"}, {"frequency_cm-1": 233, "symmetry": "T2u", "relative_intensity": null, "raman_active": false, "kinetic_energy": "F 100%", "motion": "bends SiF₆ groups"}, {"frequency_cm-1": 366, "symmetry": "T2g", "relative_intensity": null, "raman_active": true, "kinetic_energy": "F 100%", "motion": "bends SiF₆ groups"}, {"frequency_cm-1": 456, "symmetry": "Eg", "relative_intensity": null, "raman_active": true, "kinetic_energy": "F 100%", "motion": "stretches Si–F antisymmetrically"}, {"frequency_cm-1": 460, "symmetry": "T1u", "relative_intensity": 0, "raman_active": false, "kinetic_energy": "F 80%, Si 19%", "motion": "bends SiF₆ groups"}, {"frequency_cm-1": 656, "symmetry": "T1u", "relative_intensity": 100, "raman_active": false, "kinetic_energy": "Si 68%, F 32%", "motion": "stretches Si–F antisymmetrically"}, {"frequency_cm-1": 682, "symmetry": "A1g", "relative_intensity": null, "raman_active": true, "kinetic_energy": "F 100%", "motion": "stretches Si–F symmetrically"}]}}, "structure": {"cell": {"a": 8.188}, "sites": [["Sn", "4a", 0, 0, 0], ["Si", "4b", 0.5, 0.5, 0.5], ["F", "24e", 0.293, 0, 0]], "relaxed_in": "r²SCAN", "starting_structure": "a calculated one from the Alexandria database"}, "ground_state": {"method": "r²SCAN", "program": "dft", "energy_above_hull_meV_per_atom": 58, "magnetic_order": "none"}, "notes_on_the_results": {"notes": ["No line or strength counts as a value, since the structure is unstable.", "The Born charges, as means over directions and each element's atoms, are 3.12 for Sn, 4.32 for Si and −1.24 for F. A line's dipole needn't follow from the mean Born charges, since their principal values run from −2.43 to −0.64 for F. A flat surface's strongest phonon polariton, at which the permittivity is −1, lies at 758 cm⁻¹.", "An imaginary frequency means that in r²SCAN the crystal would distort along that vibration. Moving the atoms along the vibration at 48i cm⁻¹ would lower the space group to I4/m, R-3 or C2/m, or further, depending on how its components are combined.", "The remaining notes are on the crystal's structure and ground state.", "The crystal lies 58 meV per atom above another structure of this formula, one built by analogy with a form of SnGeF₆, in space group C2/c."]}, "run_times": {"this_property": ["r²SCAN DFPT Γ-point phonons, permittivity and Born charges with their ground state (8 atoms, 4×4×4 k-mesh, further k-points of its own for the field's response): 36 s on 4 vCPUs (Intel Xeon)."]}}